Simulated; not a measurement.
{"formula": "MgTaVO6", "space_group": "P4_2nm", "property": "Raman spectrum", "method": {"name": "harmonic modes at Γ, from force constants, Born charges and Raman tensors by perturbation theory in r²SCAN, with Placzek's formula for a powder's areas at 532 nm and 300 K, off resonance", "program": "The DFT code, with our own scripts for the modes, their symmetries and their areas", "known_error": "In our tests on 40 insulators, half of 110 measured Raman lines were met within 1.4%, and nine in ten within 7%; none of those crystals had an imaginary mode at Γ."}, "notes": ["Strongest means of largest area. Widths aren't calculated, and a narrow line may stand taller.", "A mode whose frequency is imaginary or zero has no Raman strength.", "Only a few kinds of bond are examined in naming a mode's motion, so it may also stretch others.", "Polar modes are given at their transverse frequencies, with only the Raman area that is scattered within about 15 cm⁻¹ of those. Their longitudinal and oblique waves scatter at other frequencies, and are left out of the lines, the total and the shares.", "A negative frequency is an imaginary one.", "Stability away from Γ wasn't calculated.", "The values leave out spin–orbit coupling.", "The remaining notes are on the crystal's structure and ground state.", "The gap in r²SCAN is typically 20 to 30% too narrow, by our tests."], "caution": "Some of these results are doubtful; see the notes after them.", "structure": {"cell": {"a": 4.637, "c": 8.896}, "sites": [["Mg", "2a", 0, 0, 0], ["Ta", "2a", 0, 0, 0.3328], ["V", "2a", 0, 0, 0.6686], ["O", "4c", 0.1866, 0.1866, 0.513], ["O", "4c", 0.1978, 0.1978, 0.8217], ["O", "4c", 0.2109, 0.2109, 0.1792]], "relaxed_in": "r²SCAN", "starting_structure": "a calculated one from the Alexandria database"}, "values": {"lines_allowed_by_symmetry": 34, "strongest_line_cm-1": null, "strongest_line_percent_of_area": null, "strongest_line_efficiency_1e-9_per_cm_per_sr": null, "total_efficiency_1e-9_per_cm_per_sr": null, "lines": [{"frequency_cm-1": -179, "symmetry": "E", "area_percent_of_strongest": null, "kinetic_energy_and_motion": "V 40%, Ta 38%, O 19%"}, {"frequency_cm-1": 36, "symmetry": "E", "area_percent_of_strongest": null, "kinetic_energy_and_motion": "O 63%, Ta 25%"}, {"frequency_cm-1": 129, "symmetry": "B2", "area_percent_of_strongest": null, "kinetic_energy_and_motion": "Ta 75%"}, {"frequency_cm-1": 135, "symmetry": "B1", "area_percent_of_strongest": null, "kinetic_energy_and_motion": "O 100%"}, {"frequency_cm-1": 154, "symmetry": "E", "area_percent_of_strongest": null, "kinetic_energy_and_motion": "Ta 36%, O 30%, Mg 29%"}, {"frequency_cm-1": 187, "symmetry": "A1", "area_percent_of_strongest": null, "kinetic_energy_and_motion": "O 72%, Ta 24%"}, {"frequency_cm-1": 205, "symmetry": "E", "area_percent_of_strongest": null, "kinetic_energy_and_motion": "O 65%, V 23%"}, {"frequency_cm-1": 244, "symmetry": "E", "area_percent_of_strongest": null, "kinetic_energy_and_motion": "V 39%, Ta 26%, O 20%"}, {"frequency_cm-1": 286, "symmetry": "B2", "area_percent_of_strongest": null, "kinetic_energy_and_motion": "V 45%, O 32%"}, {"frequency_cm-1": 292, "symmetry": "E", "area_percent_of_strongest": null, "kinetic_energy_and_motion": "Mg 62%, O 22%"}, {"frequency_cm-1": 308, "symmetry": "A1", "area_percent_of_strongest": null, "kinetic_energy_and_motion": "V 55%, Ta 21%, Mg 17%"}, {"frequency_cm-1": 320, "symmetry": "E", "area_percent_of_strongest": null, "kinetic_energy_and_motion": "O 89%"}, {"frequency_cm-1": 328, "symmetry": "B1", "area_percent_of_strongest": null, "kinetic_energy_and_motion": "O 100%"}, {"frequency_cm-1": 357, "symmetry": "E", "area_percent_of_strongest": null, "kinetic_energy_and_motion": "Mg 58%, V 25%"}, {"frequency_cm-1": 381, "symmetry": "B2", "area_percent_of_strongest": null, "kinetic_energy_and_motion": "Mg 59%, O 26%"}, {"frequency_cm-1": 410, "symmetry": "A1", "area_percent_of_strongest": null, "kinetic_energy_and_motion": "Mg 73%, V 23%"}, {"frequency_cm-1": 414, "symmetry": "E", "area_percent_of_strongest": null, "kinetic_energy_and_motion": "O 94%"}, {"frequency_cm-1": 428, "symmetry": "E", "area_percent_of_strongest": null, "kinetic_energy_and_motion": "O 98%"}, {"frequency_cm-1": 435, "symmetry": "B1", "area_percent_of_strongest": null, "kinetic_energy_and_motion": "O 100%"}, {"frequency_cm-1": 439, "symmetry": "B2", "area_percent_of_strongest": null, "kinetic_energy_and_motion": "O 85%"}, {"frequency_cm-1": 456, "symmetry": "E", "area_percent_of_strongest": null, "kinetic_energy_and_motion": "O 92%"}, {"frequency_cm-1": 467, "symmetry": "A1", "area_percent_of_strongest": null, "kinetic_energy_and_motion": "O 96%"}, {"frequency_cm-1": 484, "symmetry": "B2", "area_percent_of_strongest": null, "kinetic_energy_and_motion": "O 92%; stretches V–O"}, {"frequency_cm-1": 489, "symmetry": "E", "area_percent_of_strongest": null, "kinetic_energy_and_motion": "O 94%; stretches Ta–O"}, {"frequency_cm-1": 509, "symmetry": "A1", "area_percent_of_strongest": null, "kinetic_energy_and_motion": "O 99%"}, {"frequency_cm-1": 560, "symmetry": "E", "area_percent_of_strongest": null, "kinetic_energy_and_motion": "O 84%"}, {"frequency_cm-1": 572, "symmetry": "E", "area_percent_of_strongest": null, "kinetic_energy_and_motion": "O 94%; stretches Ta–O"}, {"frequency_cm-1": 592, "symmetry": "B2", "area_percent_of_strongest": null, "kinetic_energy_and_motion": "O 91%; stretches Ta–O"}, {"frequency_cm-1": 605, "symmetry": "A1", "area_percent_of_strongest": null, "kinetic_energy_and_motion": "O 96%; stretches Ta–O"}, {"frequency_cm-1": 694, "symmetry": "B2", "area_percent_of_strongest": null, "kinetic_energy_and_motion": "O 91%; stretches Ta–O"}, {"frequency_cm-1": 708, "symmetry": "A1", "area_percent_of_strongest": null, "kinetic_energy_and_motion": "O 98%"}, {"frequency_cm-1": 746, "symmetry": "B2", "area_percent_of_strongest": null, "kinetic_energy_and_motion": "O 80%, V 17%; stretches V–O"}, {"frequency_cm-1": 842, "symmetry": "A1", "area_percent_of_strongest": null, "kinetic_energy_and_motion": "O 100%; stretches Ta–O and V–O"}, {"frequency_cm-1": 869, "symmetry": "B2", "area_percent_of_strongest": null, "kinetic_energy_and_motion": "O 96%; stretches Ta–O and V–O"}], "optical_modes_by_where_symmetry_allows_them": {"Raman": "3B1 + 9B2", "Raman and infrared": "8A1 + 14E", "neither Raman nor infrared": "3A2"}, "mean_electronic_permittivity": 6.87}, "ground_state": {"method": "r²SCAN", "program": "dft", "energy_above_hull_meV_per_atom": 96, "magnetic_order": "none"}, "notes_on_the_results": {"notes": ["Its lines under 50 cm⁻¹ aren't counted among the strongest, in the shares or in the efficiencies. They lie close to the laser's own line, and their areas go nearly as the inverse square of an unsure frequency. As calculated, and in percent of the strongest line above 50 cm⁻¹, the area is 540 at 36 cm⁻¹.", "By the unsettled areas, the line of largest area above 50 cm⁻¹, at 708 cm⁻¹ and of symmetry A1, has an efficiency of 750 × 10⁻⁹ per cm and steradian, and 15% of the area of all the transverse lines above 50 cm⁻¹. Together, they have 4865 × 10⁻⁹ per cm and steradian.", "The line at 187 cm⁻¹ is 93% as strong as the strongest, so a small error could make them change places.", "No strongest line or area counts as a value, since the structure is unstable as calculated.", "In the vibration at 708 cm⁻¹, with the largest move of an atom taken as 0.1 Å, the first-order changes of length include 0.00 to +0.07 Å for V–O (1.85 to 1.90 Å long, and changing most at 1.85), 0.00 to +0.07 Å for Ta–O (1.94 to 2.02 Å long, and changing most at 2.02) and −0.10 to −0.01 Å for Mg–O (2.05 to 2.11 Å long, and changing most at 2.06).", "For the three strongest lines above 50 cm⁻¹ by the unsettled areas, the sites with at least 15% of the kinetic energy are: O1 (95%) in the A1 line at 708 cm⁻¹; O1 (35%), O2 (28%) and Ta (24%) in the A1 line at 187 cm⁻¹; V (55%), Ta (21%) and Mg (17%) in the A1 line at 308 cm⁻¹. An element's sites are numbered in the structure's order.", "With a least direct gap of only 1.35 eV in r²SCAN, the Raman strengths are rough, and in our test a gap of 1.2 eV gave ZnO the wrong strongest line. They grow fast as a gap narrows, so any error in the gap shows in them, and a laser of 2.33 eV that is near the real gap, or above it, gives other strengths, by resonance.", "An imaginary frequency means that in r²SCAN the crystal would distort along that vibration. Moving the atoms along the vibration at 179i cm⁻¹ would lower the space group to Cm or Pc, or further, depending on how its components are combined."]}, "run_times": {"this_property": ["r²SCAN DFPT Γ-point phonons, permittivity and Born charges with their ground state (18 atoms, 128 k-points, further k-points of its own for the field's response): 2.3 min on 16 vCPUs (Intel Xeon).", "r²SCAN DFPT Raman tensors and χ⁽²⁾ with their ground state (18 atoms, 75 k-points, further k-points of its own for the field's response): 84 s on 16 vCPUs (Intel Xeon).", "Together these used 59 vCPU-minutes."]}}